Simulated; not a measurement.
{"formula": "Ra2MnUO6", "space_group": "Fm-3m", "property": "effective masses", "method": {"name": "r²SCAN+U without spin–orbit coupling or phonons, as the bare bands' conductivity masses, averaged over each edge's carriers at 300 K", "program": "The DFT code and BoltzTraP2 26.3.1", "known_error": "We have no test on magnets or on bands as narrow as its electrons', whose masses depend strongly on the functional and the U, and whose real carriers often hop as small polarons."}, "notes": ["The distance to the next band is the least at one k-point, among the states within 0.1 eV of the edge.", "A density-of-states mass is that of one band with both spins which would hold as many carriers.", "The moments are held in their order, which a real crystal may have lost at 300 K. Another order, even of nearly the same energy, can halve or double a heavy mass.", "Values are capped at 50 mₑ. A heavier mass is only rough, and the interpolation's noise can make it far too light.", "These masses can depend strongly on the U, and with the same U two codes differed by a quarter in one of our tests. Real carriers in such a crystal may hop as small polarons, which are left out.", "In reality an actinide's 5f bands are much changed by spin–orbit coupling and by correlation, which are left out, so the figures for any edge that is made of them are only a rough guide.", "The remaining notes are on the crystal's structure and ground state.", "Nearly all the compounds of Ra from which the hull is built are copies of like elements' compounds, so a missing competing phase is likelier than usual.", "In our tests on oxides of divalent Mn or Ni, the gap in r²SCAN with a U was mostly too narrow, by up to 1.8 eV.", "With spin–orbit coupling a gap in r²SCAN+U is usually too narrow, so it needn't be nearer the real one than the gap without.", "r²SCAN+U can choose the wrong magnetic order, or give one to a crystal that really has none."], "caution": "Some of these results are doubtful; see the notes after them.", "values": {"electron_mass_mₑ": "over 50", "electron_density_of_states_mass_mₑ": 22, "effective_density_of_conduction_states_at_300_K_per_cm3": 2.7e+21, "conduction_bottom_at": "Γ", "distance_to_the_next_conduction_band_of_its_spin_eV": 0.72, "distance_to_the_conduction_bottom_of_the_other_spin_eV": 0.18, "hole_mass_mₑ": 2.4, "hole_density_of_states_mass_mₑ": 9.1, "effective_density_of_valence_states_at_300_K_per_cm3": 6.9e+20, "valence_top_at": "L", "distance_to_the_next_valence_band_of_its_spin_eV": 0.0, "distance_to_the_valence_top_of_the_other_spin_eV": 1.35}, "structure": {"cell": {"a": 8.586}, "sites": [["Ra", "8c", 0.25, 0.25, 0.25], ["Mn", "4a", 0, 0, 0], ["U", "4b", 0.5, 0.5, 0.5], ["O", "24e", 0.2561, 0, 0]], "relaxed_in": "r²SCAN+U (U = 1.7 eV on Mn and 1 eV on uranium)", "starting_structure": "a guess, made by putting other elements into another crystal's structure, with its cell estimated from like compounds, by learned potentials and a fit to DFT's volumes"}, "ground_state": {"method": "r²SCAN+U", "program": "dft", "energy_above_hull_meV_per_atom": 0, "magnetic_order": "ferromagnetic"}, "notes_on_the_results": {"notes": ["Electrons, whose edge lies at Γ: 200 mₑ in all directions. Their density-of-states mass, that of one band with both spins which would hold as many carriers as all their valleys do, is 22.4 mₑ. At the edge's own wavevector, the next band of its spin lies 0.83 eV higher. Among the states within 0.1 eV of the edge, that vertical distance falls to about 0.72 eV. The other spin's edge lies about 0.18 eV higher.", "Two bands of one spin meet at the valence top, to within 5 meV.", "The gap of these bands, 1.30 eV, is well under HSE06's, 2.51, so their edges may be other states than the real ones, or have other shapes."]}, "run_times": {"this_property": ["r²SCAN+U single point with band energies (10 atoms, 6×6×6 k-mesh, bands at 20 k-points, spin-polarised): 39 s on 4 vCPUs (Intel Xeon).", "r²SCAN+U single point with band energies, 5 runs (10 atoms, 6×6×6 k-mesh, spin-polarised): from 13 s (bands at 78 k-points) to 42 s (bands at 320 k-points) on 16 vCPUs (Intel Xeon), summing to 2.5 min.", "BoltzTraP2, band interpolation and Boltzmann transport (10 atoms, 4 bands, 434 irreducible k-points): 20 s on 4 vCPUs (AMD EPYC).", "Together these used 43 vCPU-minutes."]}}